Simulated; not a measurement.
{"series": "Binding of L, with a charge of −1, to give Ag(I) with 2 × L, at a net charge of −1", "what_changes": "the ligand L", "about": "These values are gathered from the members' own records, and the series may have further members that aren't given here. A pair of members is compared in the methods that have both. The methods disagree on it if two put it in opposite orders, each by more than any stated margin, and it's otherwise too close to tell if one is within that margin. Signs are counted likewise. A percentage is null where the mean size is within the margin. Agreement between methods doesn't show that they're right.", "quantities": [{"quantity": "log₁₀ K of binding, with 12 outer waters", "methods_and_checks": ["Single points in def2-TZVPD and SMD water, with any CCSD(T) in a local approximation (DLPNO) and near its basis limit, on B3LYP-D4's structures and vibrations of the lowest forms that a learned potential proposed, at 25 °C. Any CCSD(T) has ωB97M-V's outer waters. All methods share their arrangements, which scatter by about 6 kJ/mol a solute, so small differences between members may be chance. Against 553 binding constants that were measured, or follow from measured constants, ωB97M-V's values with 12 outer waters were 2.5 powers of ten off on average (50% of their mean size), with a mean error of +1.8. The other methods' average misses were: PBE0-D3(BJ) 3.3, r²SCAN-D4 2.9, CCSD(T) 2.5 (on 131). Between like-charged cases that differ only in the ion or the ligand, the 2741 changes were off by 67% of their measured mean size, and 92% of the 1754 of a power of ten or more had the right sign. Within one oxidation state, the 2708 changes were off by 67% of their measured mean size, and 92% of the 1736 of a power of ten or more had the right sign. The check of ωB97M-V, whose marks were 2 powers of ten, 50% and 85%, was missed."], "members": [{"member": "1,2,4-triazole, as C₂H₂N₃⁻", "note": "[Ag(C₂H₂N₃)(H₂O)] + C₂H₂N₃⁻ ⇌ [Ag(C₂H₂N₃)₂]⁻ + H₂O.", "ωB97M-V": 5.5, "PBE0-D3(BJ)": 6.1, "r²SCAN-D4": 6.2, "CCSD(T)": 6.3}, {"member": "5-aminotetrazolate, as CH₂N₅⁻", "note": "[Ag(CH₂N₅)(H₂O)] + CH₂N₅⁻ ⇌ [Ag(CH₂N₅)₂]⁻ + H₂O.", "ωB97M-V": 5.1, "PBE0-D3(BJ)": 4.5, "r²SCAN-D4": 5.3, "CCSD(T)": 5.7}, {"member": "acetate, as C₂H₃O₂⁻", "note": "[Ag(C₂H₃O₂)(H₂O)₂] + C₂H₃O₂⁻ ⇌ [Ag(C₂H₃O₂)₂(H₂O)]⁻ + H₂O.", "ωB97M-V": 0.0, "PBE0-D3(BJ)": -0.4, "r²SCAN-D4": 0.2}, {"member": "chloride, as Cl⁻", "note": "[AgCl(H₂O)₃] + Cl⁻ ⇌ [AgCl₂]⁻ + 3 H₂O.", "ωB97M-V": 1.9, "PBE0-D3(BJ)": 3.6, "r²SCAN-D4": 2.7}, {"member": "cyanide, as CN⁻", "note": "[Ag(CN)(H₂O)] + CN⁻ ⇌ [Ag(CN)₂]⁻ + H₂O.", "ωB97M-V": 10.0, "PBE0-D3(BJ)": 11.1, "r²SCAN-D4": 10.1}, {"member": "glycinate, as C₂H₄NO₂⁻", "note": "[Ag(C₂H₄NO₂)(H₂O)₂] + C₂H₄NO₂⁻ ⇌ [Ag(C₂H₄NO₂)₂]⁻ + 2 H₂O.", "ωB97M-V": 6.5, "PBE0-D3(BJ)": 6.4, "r²SCAN-D4": 6.3}, {"member": "imidazole, as C₃H₃N₂⁻", "note": "[Ag(C₃H₄N₂)(OH)] + C₃H₃N₂⁻ ⇌ [Ag(C₃H₃N₂)₂]⁻ + H₂O.", "ωB97M-V": 5.1, "PBE0-D3(BJ)": 5.2, "r²SCAN-D4": 4.6, "CCSD(T)": 6.0}, {"member": "iodide, as I⁻", "note": "[AgI(H₂O)] + I⁻ ⇌ [AgI₂(H₂O)]⁻.", "ωB97M-V": 6.0, "PBE0-D3(BJ)": 5.5, "r²SCAN-D4": 5.3}, {"member": "nitrate, as NO₃⁻", "note": "[Ag(NO₃)(H₂O)₃] + NO₃⁻ ⇌ [Ag(NO₃)₂(H₂O)₂]⁻ + H₂O.", "ωB97M-V": -1.6, "PBE0-D3(BJ)": -1.8, "r²SCAN-D4": -1.8, "CCSD(T)": -1.2}, {"member": "pyrazole, as C₃H₃N₂⁻", "note": "[Ag(C₃H₄N₂)(OH)] + C₃H₃N₂⁻ ⇌ [Ag(C₃H₃N₂)₂]⁻ + H₂O.", "ωB97M-V": 6.3, "PBE0-D3(BJ)": 5.7, "r²SCAN-D4": 5.3, "CCSD(T)": 7.2}], "agreement": {"margin": 0.5, "all methods": {"on_each_member's_sign": {"agree": 9, "disagree": 0, "too_close_to_tell": 1}, "on_each_pair's_order": {"agree": 32, "disagree": 2, "too_close_to_tell": 11}}, "PBE0-D3(BJ) against ωB97M-V": {"on_each_member's_sign": {"agree": 9, "disagree": 0, "too_close_to_tell": 1}, "on_each_pair's_order": {"agree": 34, "disagree": 0, "too_close_to_tell": 11}, "mean_difference": 0.11, "mean_absolute_difference_as_percent_of_the_mean_size": 12.3, "mean_absolute_difference_in_changes_between_members_as_percent_of_their_mean_size": 22.7}, "r²SCAN-D4 against ωB97M-V": {"on_each_member's_sign": {"agree": 9, "disagree": 0, "too_close_to_tell": 1}, "on_each_pair's_order": {"agree": 34, "disagree": 1, "too_close_to_tell": 10}, "mean_difference": -0.06, "mean_absolute_difference_as_percent_of_the_mean_size": 9.6, "mean_absolute_difference_in_changes_between_members_as_percent_of_their_mean_size": 17.7}, "CCSD(T) against ωB97M-V": {"on_each_member's_sign": {"agree": 5, "disagree": 0}, "on_each_pair's_order": {"agree": 7, "disagree": 0, "too_close_to_tell": 3}, "mean_difference": 0.72, "mean_absolute_difference_as_percent_of_the_mean_size": 15.3, "mean_absolute_difference_in_changes_between_members_as_percent_of_their_mean_size": 8.0}}}, {"quantity": "log₁₀ K of binding, with no outer waters", "methods_and_checks": ["Single points in def2-TZVPD and SMD water, with any CCSD(T) in a local approximation (DLPNO) and near its basis limit, on B3LYP-D4's structures and vibrations of the lowest forms that a learned potential proposed, at 25 °C. Each species' form was chosen by ωB97M-V, allowing for outer waters, and so needn't be its lowest without them, or in another method. Against 553 binding constants that were measured, or follow from measured constants, ωB97M-V's values with no outer waters were 9.3 powers of ten off on average (185% of their mean size), with a mean error of +9.3. Between like-charged cases that differ only in the ion or the ligand, the 2741 changes were off by 121% of their measured mean size, and 93% of the 1754 of a power of ten or more had the right sign. Within one oxidation state, the 2708 changes were off by 120% of their measured mean size, and 93% of the 1736 of a power of ten or more had the right sign. The check of ωB97M-V, whose marks were 2 powers of ten, 50% and 85%, was missed."]}, {"quantity": "the product's shortest bond from the centre to that ligand, in Å", "methods_and_checks": ["B3LYP-D4 in C-PCM water, with no outer waters. Each species' form was chosen by ωB97M-V, allowing for outer waters, and so needn't be its lowest without them, or in another method."], "members": [{"member": "1,2,4-triazole, as C₂H₂N₃⁻", "note": "In [Ag(C₂H₂N₃)₂]⁻.", "B3LYP-D4": 2.08}, {"member": "5-aminotetrazolate, as CH₂N₅⁻", "note": "In [Ag(CH₂N₅)₂]⁻.", "B3LYP-D4": 2.084}, {"member": "acetate, as C₂H₃O₂⁻", "note": "In [Ag(C₂H₃O₂)₂]⁻.", "B3LYP-D4": 2.129}, {"member": "chloride, as Cl⁻", "note": "In [AgCl₂]⁻.", "B3LYP-D4": 2.374}, {"member": "cyanide, as CN⁻", "note": "In [Ag(CN)₂]⁻.", "B3LYP-D4": 2.062}, {"member": "glycinate, as C₂H₄NO₂⁻", "note": "In [Ag(C₂H₄NO₂)₂]⁻.", "B3LYP-D4": 2.162}, {"member": "imidazole, as C₃H₃N₂⁻", "note": "In [Ag(C₃H₃N₂)₂]⁻.", "B3LYP-D4": 2.077}, {"member": "iodide, as I⁻", "note": "In [AgI₂]⁻.", "B3LYP-D4": 2.679}, {"member": "nitrate, as NO₃⁻", "note": "In [Ag(NO₃)₂(H₂O)₂]⁻.", "B3LYP-D4": 2.58}, {"member": "pyrazole, as C₃H₃N₂⁻", "note": "In [Ag(C₃H₃N₂)₂]⁻.", "B3LYP-D4": 2.074}]}]}